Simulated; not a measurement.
{"formula": "YWN3", "space_group": "C2/c", "property": "Bader charges", "method": {"name": "r²SCAN, with Bader's analysis of the density", "program": "our DFT code", "known_error": "In our tests on over 100 crystals, our DFT code's and VASP's mean charges of an element differed by 0.01 e in the median, and by about 0.3 e at most, in perchlorates, where our DFT code's match a calculation with all the electrons."}, "notes": ["Sites are numbered by element in the order of the structure's list, and are given only where an element's atoms differ by 0.05 e or more.", "A Bader charge is not an oxidation state: in a salt it's usually smaller, and in an alloy it also counts how the atoms share the space.", "Our own script averages the atoms' charges, and gives any maximum of the density on a bond between two like atoms of a non-metal or metalloid to those atoms.", "The values leave out spin–orbit coupling.", "The remaining notes are on the crystal's structure and ground state.", "The gap in r²SCAN is typically 20 to 30% too narrow, by our tests."], "structure": {"cell": {"a": 10.995, "b": 9.486, "c": 6.237, "beta": 111.23}, "sites": [["Y", "4e", 0, 0.0893, 0.25], ["Y", "4e", 0, 0.7059, 0.25], ["W", "8f", 0.209, 0.4093, 0.2321], ["N", "8f", 0.1112, 0.1097, 0.6535], ["N", "8f", 0.1329, 0.2418, 0.154], ["N", "8f", 0.143, 0.501, 0.4436]], "relaxed_in": "r²SCAN", "starting_structure": "a calculated one from the Materials Project"}, "values": {"mean_charges_e": {"Y": 2.14, "W": 2.49, "N": -1.54}, "charges_of_unlike_sites_e": {"N1": -1.65, "N2": -1.46, "N3": -1.53}, "mean_basin_volumes_Å3": {"Y": 13.5, "W": 12.2, "N": 16.7}}, "ground_state": {"method": "r²SCAN", "program": "our DFT code", "energy_above_hull_meV_per_atom": 0, "magnetic_order": "none"}, "run_times": {"this_property": ["Our DFT code, r²SCAN single point with Bader charges (20 atoms, 120 k-points): 8 s on 16 vCPUs (AMD EPYC)."]}}